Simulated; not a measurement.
{"formula": "In2BiSb", "space_group": "I-42d", "property": "relaxed structure and formation energy", "method": {"name": "r²SCAN+rVV10", "program": "dft", "known_error": "On compounds with a large volume per atom in our tests, it missed measured formation enthalpies by 0.06 eV per atom and volumes by 1.7% on average. Its competing phases and elements may have used one too. Put on one zero, their energies agreed within 0.13 meV per atom in nine of ten, but about one magnetic run in fifty ended in another state."}, "notes": ["A learned potential took the relaxation's first steps, and DFT finished it. No distortion of lower symmetry was looked for, except any that an order of spins or orbitals brings, so the crystal may be unstable against one.", "The hull is built from a list of measured and predicted phases of these elements, in the same method. Most of those were relaxed by a learned potential and then loosely by DFT, which in a few left the potential's cell as it was.", "Without spin–orbit coupling, which lowers free atoms of Tl, Pb, Bi and Po, the cohesive energy is too high.", "The formation energy is relative to fcc In, rhombohedral Bi and rhombohedral Sb.", "Our list of phases has no other structure of this formula, so none was compared."], "caution": "Some of these results are doubtful; see the notes after them.", "values": {"formation_energy_eV_per_atom": -0.118, "energy_above_hull_meV_per_atom": 2, "cohesive_energy_eV_per_atom": 2.78, "band_gap_eV": 0.0, "states_at_fermi_level_per_eV_per_atom": 0.004, "unenhanced_sommerfeld_coefficient_mJ_per_K2_per_mol_of_atoms": 0.01, "density_g_per_cm3": 6.42, "volume_Å3_per_atom": 36.21, "magnetic_order": "none", "formation_energy_with_spin_orbit_eV_per_atom": -0.111, "band_gap_with_spin_orbit_eV": 0.0, "states_at_fermi_level_with_spin_orbit_per_eV_per_atom": 0.011, "dimensions_of_bonding": 3, "is_polar": false, "nearest_neighbours_Å": {"In–Sb": 2.83, "In–Bi": 2.9}, "neighbours": {"In": "2 Sb at 2.83 Å and 2 Bi at 2.90 Å", "Bi": "4 In at 2.90 Å [tetrahedron]", "Sb": "4 In at 2.83 Å [tetrahedron]"}, "lowest_mixture_of_other_formulas": [{"formula": "InBi", "space_group": "F-43m", "share_of_atoms": 0.5, "formation_energy_eV_per_atom": -0.04, "structure_is_from": "the Materials Project"}, {"formula": "InSb", "space_group": "F-43m", "share_of_atoms": 0.5, "formation_energy_eV_per_atom": -0.201, "structure_is_from": "the Materials Project"}], "energy_above_that_mixture_meV_per_atom": 2}, "structure": {"cell": {"a": 6.619, "c": 13.223}, "sites": [["In", "8d", 0.2589, 0.25, 0.125], ["Bi", "4a", 0, 0, 0], ["Sb", "4b", 0, 0, 0.5]], "relaxed_in": "r²SCAN+rVV10", "before_relaxation": {"source": "a calculated one from the Alexandria database", "space_group": "I-42d", "cell": {"a": 6.737, "c": 13.46}, "sites": [["In", "8d", 0.2593, 0.25, 0.125], ["Bi", "4a", 0, 0, 0], ["Sb", "4b", 0, 0, 0.5]]}}, "notes_on_the_results": {"notes": ["The values with spin–orbit coupling rest on a further run, with no atom moved. All the others leave it out. The coupling's change in the states at the Fermi level is only rough, above all near a band's edge, since its tetrahedra aren't corrected for the bands' curvature. The states vary steeply with energy near the Fermi level, so their average can be far from the density at that level itself.", "The states at the Fermi level are averaged over about 0.1 eV. The mesh of k-points doesn't resolve so few, so they and the Sommerfeld coefficient are only rough.", "The InBi in the mixture lies 13 meV per atom below a measured form, which is in space group P4/nmm (COD 9008957).", "The relaxed crystal is itself among the listed phases, one from Alexandria.", "No moments survive from a start with parallel spins.", "Any gap is under 0.05 eV, as the valence and conduction bands touch or nearly do. They are at most 0.01 eV apart.", "With spin–orbit coupling it has no gap, as the valence and conduction bands overlap by at least 0.04 eV. Without it there is none, as they touch.", "Its bands, in r²SCAN+rVV10, touch or overlap only slightly, and that functional can close a real gap."]}, "run_times": {"relaxation_and_ground_state": ["The learned potential PET-MAD, first guess at the structure, which DFT may not use (8 atoms): 10 s on 4 vCPUs (AMD EPYC).", "r²SCAN+rVV10 single point, 3 runs (8 atoms): from 8 s (147 k-points, light settings) to 59 s (147 k-points, spin-polarised, light settings) on 4 vCPUs, summing to 91 s.", "r²SCAN+rVV10 relaxation, 2 runs (8 atoms): 21 s (147 k-points, 5 steps) and 98 s (392 k-points, 3 steps) on 4 vCPUs (AMD EPYC).", "r²SCAN+rVV10 single point with band energies, 3 runs (8 atoms, 147 k-points): from 8 s (bands at 4 k-points) to 69 s (bands at 90 k-points) on 4 vCPUs, summing to 92 s.", "r²SCAN+rVV10 single point with band energies (8 atoms, 147 k-points, bands at 278 k-points): 22 s on 16 vCPUs (AMD EPYC).", "r²SCAN+rVV10 single point with density of states (8 atoms, 75 k-points, 600-point k-mesh for the density of states): 52 s on 4 vCPUs (Intel Xeon Platinum 8259CL).", "r²SCAN+rVV10+SOC single point with density of states (8 atoms, 75 k-points, 600-point k-mesh for the density of states): 3.3 min on 16 vCPUs (Intel Xeon).", "r²SCAN+rVV10+SOC single point with band energies (8 atoms, 75 k-points, bands at 10 k-points): 30 s on 4 vCPUs (AMD EPYC 9R45).", "Together these used 85 vCPU-minutes."]}}